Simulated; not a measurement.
{"formula": "ZnCN2", "space_group": "I-42d", "property": "vacancy", "of": {"defect": "Zn vacancy", "charge": 0}, "method": {"name": "r²SCAN supercell, relaxed in a fixed cell", "program": "dft", "known_error": "In 25 pure metals the vacancy's energy was 0.3 eV from the measured one on average and up to 1.1 eV off, and five vacancies other than O's in compounds with a gap were 0.2 to 1.1 eV too low; no alloy or metallic compound was checked, and of magnetic compounds only two oxides, whose O vacancies were 0.3 and 0.9 eV too high."}, "notes": ["It is in a supercell of 64 atoms that repeats every 10.3 Å.", "In the compound the chemical potential of Zn is at most its element's, and wherever it is lower, the vacancy costs less by as much.", "Only the neutral defect was calculated, though in a crystal with a gap a charged one may cost less.", "The remaining notes are on the crystal's structure and ground state.", "The gap in r²SCAN is typically 20 to 30% too narrow, by our tests."], "caution": "The crystal's structure or ground state is in some doubt; see the notes after the results.", "values": {"formation_energy_with_its_atom_put_in_its_element_eV": 5.29, "the_same_with_no_atom_moved_eV": 5.88, "element_as": "hcp Zn (space group P6_3/mmc)", "change_of_net_moment_muB": null}, "structure": {"cell": {"a": 8.786, "c": 5.411}, "sites": [["Zn", "8d", 0.0464, 0.25, 0.125], ["C", "8d", 0.5685, 0.25, 0.125], ["N", "16e", 0.0723, 0.6912, 0.4202]], "relaxed_in": "r²SCAN", "starting_structure": "a measured one from the Crystallography Open Database"}, "ground_state": {"method": "r²SCAN", "program": "dft", "energy_above_hull_meV_per_atom": 0, "magnetic_order": "none"}, "notes_on_the_results": {"notes": ["Relaxing moves the nearest atoms: 4 N by between 0.65 Å inwards and 0.41 Å outwards. That counts only the distance from the site, and the whole move is up to 1.27 Å. The distances that shorten by 0.4 Å or more, to under 3.6 Å, are 1 N–Zn from 3.53 to 1.99 Å, 1 N–N from 3.39 to 1.47 Å, 1 N–Zn from 3.53 to 2.18 Å, 1 Zn–Zn from 3.44 to 2.85 Å, 1 Zn–Zn from 4.47 to 3.35 Å, 2 C–Zn from 4.06 to 2.86 Å and 17 more, which may include new bonds. Further out, 2 Zn and 1 C move by 0.7 to 1.3 Å.", "It has no moment. A state with another net moment lies within 0.01 eV of this one, so its moment is unsure. The crystal's gap in r²SCAN is 3.86 eV, and the vacancy leaves 2.0 electrons in it, about 0.4 eV above the valence band, and 2.0 empty states in it, about 3.2 eV above the valence band. Further filled levels lie up to about 0.1 eV above the valence band.", "A learned potential (PET-OMat) gave DFT its first guess, and found no other low minimum by pushing the atoms around this vacancy. Four further starting structures for DFT had a new bond between two of the vacancy's anions. One of those gave the lowest form. Also relaxed: the same site from its first guess, 0.01 eV higher (its largest move is N's 0.50 Å); the same site from a starting structure with bonded anions, 0.32 eV higher (its largest move is N's 0.94 Å and its shortest new contact is N–N at 1.47 Å); the same site from a starting structure with bonded anions, 0.95 eV higher (its largest move is N's 1.31 Å, its shortest new contact is N–N at 1.42 Å and its highest filled level lies about 0.8 eV above the valence band); the same site from a starting structure with bonded anions, 1.59 eV higher.", "The remaining notes are on the crystal's structure and ground state.", "Learned potentials relaxed some other structures of this formula and put them higher, and DFT didn't calculate them, so one may still be lower."]}, "run_times": {"this_property": ["The learned potential PET-OMat, relaxations of a supercell with a vacancy (63 atoms, 1 defect position): 95 s on 16 vCPUs (AMD EPYC).", "r²SCAN relaxation in a fixed cell, 8 runs (63 atoms, 2×2×2 k-mesh): from 17 s (5 steps) to 48 s (13 steps) on 16 vCPUs (AMD EPYC), summing to 4.3 min.", "r²SCAN relaxation in a fixed cell (64 atoms, 2×2×2 k-mesh, 10 steps): 2.2 min on 4 vCPUs (Intel Xeon).", "r²SCAN single point, 18 runs (63 atoms, spin-polarised): from 19 s (2×2×2 k-mesh) to 74 s (3×3×3 k-mesh) on 16 vCPUs (AMD EPYC), summing to 8.8 min.", "r²SCAN single point, 6 runs: from 7 s (16 atoms, 32 k-points) to 2.0 min (63 atoms, 3×3×3 k-mesh) on 4 vCPUs, summing to 5.0 min.", "Together these used 4.4 vCPU-hours.", "Its runs, timed or not, include those on the perfect crystal, but not any shared ones behind its element's energy."]}}